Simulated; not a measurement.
{"series": "Core levels of the products of the adsorption of SiMe3F on bare silicides and aluminides", "what_changes": "the compound", "about": "These values are gathered from the members' own records, and the series may have further members that aren't given here. A pair of members is compared in the methods that have both. The methods disagree on it if two put it in opposite orders, each by more than any stated margin, and it's otherwise too close to tell if one is within that margin. Signs are counted likewise. A percentage is null where the mean size is within the margin. Agreement between methods doesn't show that they're right.", "quantities": [{"quantity": "Si 2p3/2 binding energy from the Fermi level, in eV", "methods_and_checks": ["Plane-wave PAW DFT in VASP 6.6.1, as the difference of total energies with and without a core hole, corrected on a surface for the hole's periodic images. Each functional takes the same structure, which r²SCAN+rVV10 in our DFT code relaxed, mostly from a learned potential's proposal. Each element's binding energies are tied to one measured line, so the functionals' agreement on their size shows little, and it's their changes between members that test them. The runs have a frozen core, and on our test molecules r²SCAN's 2p shifts of Al, Si, P and S were on average 6 to 7% larger than all-electron PySCF's, by up to 0.6 eV, and some metals' were off by as large a share or more. A small shift whose initial- and final-state parts nearly cancel can be off by a larger one. A member with unlike atoms of an element gives the sort that its note names. Unless the quantity names an element, that atom can be of another element from one member to the next, as the one that binds comes first. Outside metals each face has its own zero, its vacuum level, so a change of binding energy between faces includes that of their potentials, and spectra wouldn't show it as it stands. Members can differ in their site and coverage, and their own records have the known errors."], "members": [{"member": "bare C54-TiSi₂(001)", "note": "2p3/2 of Si in C3H9Si, bonded to 3 C, and to Si of the surface; its sort is unchecked against measurements", "r²SCAN": 100.05, "RPBE": 100.05, "PBEsol": 100.08}, {"member": "bare NiSi(010), in the setting Pnma, whose b is the shortest axis", "note": "2p3/2 of Si in C3H9Si, bonded to 3 C, and to Si of the surface; its sort is unchecked against measurements", "r²SCAN": 99.45, "RPBE": 99.5, "PBEsol": 99.52}, {"member": "bare RuAl(110)", "note": "2p3/2 of Si in C2H6FSi, bonded to F and 2 C, and to Ru of the surface; its sort is unchecked against measurements", "r²SCAN": 100.25, "RPBE": 100.28, "PBEsol": 100.3}], "agreement": {"margin": 0.1, "all methods": {"on_each_member's_sign": {"agree": 3, "disagree": 0}, "on_each_pair's_order": {"agree": 3, "disagree": 0}}, "RPBE against r²SCAN": {"on_each_member's_sign": {"agree": 3, "disagree": 0}, "on_each_pair's_order": {"agree": 3, "disagree": 0}, "mean_difference": 0.0267, "mean_absolute_difference_as_percent_of_the_mean_size": 0.0, "mean_absolute_difference_in_changes_between_members_as_percent_of_their_mean_size": 6.2}, "PBEsol against r²SCAN": {"on_each_member's_sign": {"agree": 3, "disagree": 0}, "on_each_pair's_order": {"agree": 3, "disagree": 0}, "mean_difference": 0.05, "mean_absolute_difference_as_percent_of_the_mean_size": 0.1, "mean_absolute_difference_in_changes_between_members_as_percent_of_their_mean_size": 5.0}}}, {"quantity": "shift from free SiMe3F's Si bonded to F and 3 C, in eV", "methods_and_checks": ["Plane-wave PAW DFT in VASP 6.6.1, as the difference of total energies with and without a core hole, corrected on a surface for the hole's periodic images. Each functional takes the same structure, which r²SCAN+rVV10 in our DFT code relaxed, mostly from a learned potential's proposal. Each element's binding energies are tied to one measured line, so the functionals' agreement on their size shows little, and it's their changes between members that test them. The runs have a frozen core, and on our test molecules r²SCAN's 2p shifts of Al, Si, P and S were on average 6 to 7% larger than all-electron PySCF's, by up to 0.6 eV, and some metals' were off by as large a share or more. A small shift whose initial- and final-state parts nearly cancel can be off by a larger one. A member with unlike atoms of an element gives the sort that its note names. Unless the quantity names an element, that atom can be of another element from one member to the next, as the one that binds comes first. Outside metals each face has its own zero, its vacuum level, so a change of binding energy between faces includes that of their potentials, and spectra wouldn't show it as it stands. Members can differ in their site and coverage, and their own records have the known errors."], "members": [{"member": "bare C54-TiSi₂(001)", "note": "2p3/2 of Si in C3H9Si, bonded to 3 C, and to Si of the surface; counted from free SiMe3F's Si bonded to F and 3 C; its sort is unchecked against measurements", "r²SCAN": -3.25, "RPBE": -3.24, "PBEsol": -3.09}, {"member": "bare NiSi(010), in the setting Pnma, whose b is the shortest axis", "note": "2p3/2 of Si in C3H9Si, bonded to 3 C, and to Si of the surface; counted from free SiMe3F's Si bonded to F and 3 C; its sort is unchecked against measurements", "r²SCAN": -2.88, "RPBE": -2.91, "PBEsol": -2.77}, {"member": "bare RuAl(110)", "note": "2p3/2 of Si in C2H6FSi, bonded to F and 2 C, and to Ru of the surface; counted from free SiMe3F's Si bonded to F and 3 C; its sort is unchecked against measurements", "r²SCAN": -2.06, "RPBE": -2.08, "PBEsol": -1.92}], "agreement": {"margin": 0.1, "all methods": {"on_each_member's_sign": {"agree": 3, "disagree": 0}, "on_each_pair's_order": {"agree": 3, "disagree": 0}}, "RPBE against r²SCAN": {"on_each_member's_sign": {"agree": 3, "disagree": 0}, "on_each_pair's_order": {"agree": 3, "disagree": 0}, "mean_difference": -0.0133, "mean_absolute_difference_as_percent_of_the_mean_size": 0.7, "mean_absolute_difference_in_changes_between_members_as_percent_of_their_mean_size": 3.4}, "PBEsol against r²SCAN": {"on_each_member's_sign": {"agree": 3, "disagree": 0}, "on_each_pair's_order": {"agree": 3, "disagree": 0}, "mean_difference": 0.137, "mean_absolute_difference_as_percent_of_the_mean_size": 5.0, "mean_absolute_difference_in_changes_between_members_as_percent_of_their_mean_size": 4.2}}}, {"quantity": "F 1s binding energy from the Fermi level, in eV", "methods_and_checks": ["Plane-wave PAW DFT in VASP 6.6.1, as the difference of total energies with and without a core hole, corrected on a surface for the hole's periodic images. Each functional takes the same structure, which r²SCAN+rVV10 in our DFT code relaxed, mostly from a learned potential's proposal. Each element's binding energies are tied to one measured line, so the functionals' agreement on their size shows little, and it's their changes between members that test them. The runs have a frozen core, and on our test molecules r²SCAN's 2p shifts of Al, Si, P and S were on average 6 to 7% larger than all-electron PySCF's, by up to 0.6 eV, and some metals' were off by as large a share or more. A small shift whose initial- and final-state parts nearly cancel can be off by a larger one. A member with unlike atoms of an element gives the sort that its note names. Unless the quantity names an element, that atom can be of another element from one member to the next, as the one that binds comes first. Outside metals each face has its own zero, its vacuum level, so a change of binding energy between faces includes that of their potentials, and spectra wouldn't show it as it stands. Members can differ in their site and coverage, and their own records have the known errors."], "members": [{"member": "bare C54-TiSi₂(001)", "note": "1s of F, bonded to Ti of the surface; its sort is unchecked against measurements", "r²SCAN": 683.83, "RPBE": 683.78, "PBEsol": 683.88}, {"member": "bare NiSi(010), in the setting Pnma, whose b is the shortest axis", "note": "1s of F, bonded to Si of the surface; its sort is unchecked against measurements", "r²SCAN": 685.15, "RPBE": 685.07, "PBEsol": 685.15}, {"member": "bare RuAl(110)", "note": "1s of F in C2H6FSi, bonded to Si, and to Ru of the surface; its sort is unchecked against measurements", "r²SCAN": 685.11, "RPBE": 685.04, "PBEsol": 685.14}], "agreement": {"margin": 0.1, "all methods": {"on_each_member's_sign": {"agree": 3, "disagree": 0}, "on_each_pair's_order": {"agree": 2, "disagree": 0, "too_close_to_tell": 1}}, "RPBE against r²SCAN": {"on_each_member's_sign": {"agree": 3, "disagree": 0}, "on_each_pair's_order": {"agree": 2, "disagree": 0, "too_close_to_tell": 1}, "mean_difference": -0.0667, "mean_absolute_difference_as_percent_of_the_mean_size": 0.0, "mean_absolute_difference_in_changes_between_members_as_percent_of_their_mean_size": 2.3}, "PBEsol against r²SCAN": {"on_each_member's_sign": {"agree": 3, "disagree": 0}, "on_each_pair's_order": {"agree": 2, "disagree": 0, "too_close_to_tell": 1}, "mean_difference": 0.0267, "mean_absolute_difference_as_percent_of_the_mean_size": 0.0, "mean_absolute_difference_in_changes_between_members_as_percent_of_their_mean_size": 3.8}}}, {"quantity": "shift from free SiMe3F's F bonded to Si, in eV", "methods_and_checks": ["Plane-wave PAW DFT in VASP 6.6.1, as the difference of total energies with and without a core hole, corrected on a surface for the hole's periodic images. Each functional takes the same structure, which r²SCAN+rVV10 in our DFT code relaxed, mostly from a learned potential's proposal. Each element's binding energies are tied to one measured line, so the functionals' agreement on their size shows little, and it's their changes between members that test them. The runs have a frozen core, and on our test molecules r²SCAN's 2p shifts of Al, Si, P and S were on average 6 to 7% larger than all-electron PySCF's, by up to 0.6 eV, and some metals' were off by as large a share or more. A small shift whose initial- and final-state parts nearly cancel can be off by a larger one. A member with unlike atoms of an element gives the sort that its note names. Unless the quantity names an element, that atom can be of another element from one member to the next, as the one that binds comes first. Outside metals each face has its own zero, its vacuum level, so a change of binding energy between faces includes that of their potentials, and spectra wouldn't show it as it stands. Members can differ in their site and coverage, and their own records have the known errors."], "members": [{"member": "bare C54-TiSi₂(001)", "note": "1s of F, bonded to Ti of the surface; counted from free SiMe3F's F bonded to Si; its sort is unchecked against measurements", "r²SCAN": -4.27, "RPBE": -4.28, "PBEsol": -4.12}, {"member": "bare NiSi(010), in the setting Pnma, whose b is the shortest axis", "note": "1s of F, bonded to Si of the surface; counted from free SiMe3F's F bonded to Si; its sort is unchecked against measurements", "r²SCAN": -1.99, "RPBE": -2.12, "PBEsol": -1.96}, {"member": "bare RuAl(110)", "note": "1s of F in C2H6FSi, bonded to Si, and to Ru of the surface; counted from free SiMe3F's F bonded to Si; its sort is unchecked against measurements", "r²SCAN": -2.01, "RPBE": -2.1, "PBEsol": -1.91}], "agreement": {"margin": 0.1, "all methods": {"on_each_member's_sign": {"agree": 3, "disagree": 0}, "on_each_pair's_order": {"agree": 2, "disagree": 0, "too_close_to_tell": 1}}, "RPBE against r²SCAN": {"on_each_member's_sign": {"agree": 3, "disagree": 0}, "on_each_pair's_order": {"agree": 2, "disagree": 0, "too_close_to_tell": 1}, "mean_difference": -0.0767, "mean_absolute_difference_as_percent_of_the_mean_size": 2.8, "mean_absolute_difference_in_changes_between_members_as_percent_of_their_mean_size": 5.3}, "PBEsol against r²SCAN": {"on_each_member's_sign": {"agree": 3, "disagree": 0}, "on_each_pair's_order": {"agree": 2, "disagree": 0, "too_close_to_tell": 1}, "mean_difference": 0.0933, "mean_absolute_difference_as_percent_of_the_mean_size": 3.4, "mean_absolute_difference_in_changes_between_members_as_percent_of_their_mean_size": 5.3}}}, {"quantity": "C 1s binding energy from the Fermi level, in eV", "methods_and_checks": ["Plane-wave PAW DFT in VASP 6.6.1, as the difference of total energies with and without a core hole, corrected on a surface for the hole's periodic images. Each functional takes the same structure, which r²SCAN+rVV10 in our DFT code relaxed, mostly from a learned potential's proposal. Each element's binding energies are tied to one measured line, so the functionals' agreement on their size shows little, and it's their changes between members that test them. The runs have a frozen core, and on our test molecules r²SCAN's 2p shifts of Al, Si, P and S were on average 6 to 7% larger than all-electron PySCF's, by up to 0.6 eV, and some metals' were off by as large a share or more. A small shift whose initial- and final-state parts nearly cancel can be off by a larger one. A member with unlike atoms of an element gives the sort that its note names. Unless the quantity names an element, that atom can be of another element from one member to the next, as the one that binds comes first. Outside metals each face has its own zero, its vacuum level, so a change of binding energy between faces includes that of their potentials, and spectra wouldn't show it as it stands. Members can differ in their site and coverage, and their own records have the known errors."], "members": [{"member": "bare C54-TiSi₂(001)", "note": "1s of C in C3H9Si, bonded to 3 H and Si, and to Ti of the surface; its sort is unchecked against measurements", "r²SCAN": 284.59, "RPBE": 284.56, "PBEsol": 284.57}, {"member": "bare NiSi(010), in the setting Pnma, whose b is the shortest axis", "note": "1s of C in C3H9Si, bonded to 3 H and Si; its sort is unchecked against measurements", "r²SCAN": 283.62, "RPBE": 283.69, "PBEsol": 283.65}, {"member": "bare RuAl(110)", "note": "1s of C in CH3, bonded to 3 H, and to 2 Ru of the surface; its sort is unchecked against measurements", "r²SCAN": 283.84, "RPBE": 283.92, "PBEsol": 284.0}], "agreement": {"margin": 0.1, "all methods": {"on_each_member's_sign": {"agree": 3, "disagree": 0}, "on_each_pair's_order": {"agree": 3, "disagree": 0}}, "RPBE against r²SCAN": {"on_each_member's_sign": {"agree": 3, "disagree": 0}, "on_each_pair's_order": {"agree": 3, "disagree": 0}, "mean_difference": 0.04, "mean_absolute_difference_as_percent_of_the_mean_size": 0.0, "mean_absolute_difference_in_changes_between_members_as_percent_of_their_mean_size": 11.3}, "PBEsol against r²SCAN": {"on_each_member's_sign": {"agree": 3, "disagree": 0}, "on_each_pair's_order": {"agree": 3, "disagree": 0}, "mean_difference": 0.0567, "mean_absolute_difference_as_percent_of_the_mean_size": 0.0, "mean_absolute_difference_in_changes_between_members_as_percent_of_their_mean_size": 18.6}}}, {"quantity": "shift from free SiMe3F's C bonded to 3 H and Si, in eV", "methods_and_checks": ["Plane-wave PAW DFT in VASP 6.6.1, as the difference of total energies with and without a core hole, corrected on a surface for the hole's periodic images. Each functional takes the same structure, which r²SCAN+rVV10 in our DFT code relaxed, mostly from a learned potential's proposal. Each element's binding energies are tied to one measured line, so the functionals' agreement on their size shows little, and it's their changes between members that test them. The runs have a frozen core, and on our test molecules r²SCAN's 2p shifts of Al, Si, P and S were on average 6 to 7% larger than all-electron PySCF's, by up to 0.6 eV, and some metals' were off by as large a share or more. A small shift whose initial- and final-state parts nearly cancel can be off by a larger one. A member with unlike atoms of an element gives the sort that its note names. Unless the quantity names an element, that atom can be of another element from one member to the next, as the one that binds comes first. Outside metals each face has its own zero, its vacuum level, so a change of binding energy between faces includes that of their potentials, and spectra wouldn't show it as it stands. Members can differ in their site and coverage, and their own records have the known errors."], "members": [{"member": "bare C54-TiSi₂(001)", "note": "1s of C in C3H9Si, bonded to 3 H and Si, and to Ti of the surface; counted from free SiMe3F's C bonded to 3 H and Si; its sort is unchecked against measurements", "r²SCAN": -1.78, "RPBE": -1.88, "PBEsol": -1.77}, {"member": "bare NiSi(010), in the setting Pnma, whose b is the shortest axis", "note": "1s of C in C3H9Si, bonded to 3 H and Si; counted from free SiMe3F's C bonded to 3 H and Si; its sort is unchecked against measurements", "r²SCAN": -1.79, "RPBE": -1.87, "PBEsol": -1.8}, {"member": "bare RuAl(110)", "note": "1s of C in CH3, bonded to 3 H, and to 2 Ru of the surface; counted from free SiMe3F's C bonded to 3 H and Si; its sort is unchecked against measurements", "r²SCAN": -1.54, "RPBE": -1.59, "PBEsol": -1.38}], "agreement": {"margin": 0.1, "all methods": {"on_each_member's_sign": {"agree": 3, "disagree": 0}, "on_each_pair's_order": {"agree": 2, "disagree": 0, "too_close_to_tell": 1}}, "RPBE against r²SCAN": {"on_each_member's_sign": {"agree": 3, "disagree": 0}, "on_each_pair's_order": {"agree": 2, "disagree": 0, "too_close_to_tell": 1}, "mean_difference": -0.0767, "mean_absolute_difference_as_percent_of_the_mean_size": 4.5, "mean_absolute_difference_in_changes_between_members_as_percent_of_their_mean_size": 20.0}, "PBEsol against r²SCAN": {"on_each_member's_sign": {"agree": 3, "disagree": 0}, "on_each_pair's_order": {"agree": 2, "disagree": 0, "too_close_to_tell": 1}, "mean_difference": 0.0533, "mean_absolute_difference_as_percent_of_the_mean_size": 3.5, "mean_absolute_difference_in_changes_between_members_as_percent_of_their_mean_size": 68.0}}}, {"quantity": "shift from the substrate's own line, of a surface atom that the species has changed, in eV", "methods_and_checks": ["Plane-wave PAW DFT in VASP 6.6.1, as the difference of total energies with and without a core hole, corrected on a surface for the hole's periodic images. Each functional takes the same structure, which r²SCAN+rVV10 in our DFT code relaxed, mostly from a learned potential's proposal. Each element's binding energies are tied to one measured line, so the functionals' agreement on their size shows little, and it's their changes between members that test them. The runs have a frozen core, and on our test molecules r²SCAN's 2p shifts of Al, Si, P and S were on average 6 to 7% larger than all-electron PySCF's, by up to 0.6 eV, and some metals' were off by as large a share or more. A small shift whose initial- and final-state parts nearly cancel can be off by a larger one. A member with unlike atoms of an element gives the sort that its note names. Unless the quantity names an element, that atom can be of another element from one member to the next, as the one that binds comes first. Outside metals each face has its own zero, its vacuum level, so a change of binding energy between faces includes that of their potentials, and spectra wouldn't show it as it stands. Members can differ in their site and coverage, and their own records have the known errors."], "members": [{"member": "bare C54-TiSi₂(001)", "note": "2p3/2 of surface Ti bonded to 8 Si, and to F of the species; its sort is unchecked against measurements", "r²SCAN": 1.16, "RPBE": 1.08, "PBEsol": 1.08}, {"member": "bare NiSi(010), in the setting Pnma, whose b is the shortest axis", "note": "2p3/2 of surface Si bonded to 4 Ni and Si, and to F of the species; its sort is unchecked against measurements", "r²SCAN": 0.5, "RPBE": 0.44, "PBEsol": 0.44}, {"member": "bare RuAl(110)", "note": "3d5/2 of surface Ru bonded to 6 Al and 4 Ru, and to C and Si of the species; its sort is unchecked against measurements", "r²SCAN": 0.49, "RPBE": 0.45, "PBEsol": 0.43}], "agreement": {"margin": 0.1, "all methods": {"on_each_member's_sign": {"agree": 3, "disagree": 0}, "on_each_pair's_order": {"agree": 2, "disagree": 0, "too_close_to_tell": 1}}, "RPBE against r²SCAN": {"on_each_member's_sign": {"agree": 3, "disagree": 0}, "on_each_pair's_order": {"agree": 2, "disagree": 0, "too_close_to_tell": 1}, "mean_difference": -0.06, "mean_absolute_difference_as_percent_of_the_mean_size": 8.4, "mean_absolute_difference_in_changes_between_members_as_percent_of_their_mean_size": 6.0}, "PBEsol against r²SCAN": {"on_each_member's_sign": {"agree": 3, "disagree": 0}, "on_each_pair's_order": {"agree": 2, "disagree": 0, "too_close_to_tell": 1}, "mean_difference": -0.0667, "mean_absolute_difference_as_percent_of_the_mean_size": 9.3, "mean_absolute_difference_in_changes_between_members_as_percent_of_their_mean_size": 3.0}}}]}